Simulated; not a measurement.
{"formula": "K2OsBr6", "space_group": "C2/m", "property": "orbital make-up of the electronic states", "method": {"name": "r²SCAN+rVV10, with Löwdin's projections of the states", "program": "our DFT code", "known_error": "In our tests on 61 crystals, our DFT code and VASP agreed within 0.05 eV on a centre and 1 point on a share nine times in ten, but another choice of orbitals often changes a share by 10 to 60% of itself, and typically moves a centre by 0.1 eV, or by 0.3 for an early metal's d and 0.7 for a metal's p."}, "notes": ["Our DFT code projects the states on free atoms' orbitals, made orthogonal by Löwdin's method, and our own script averages over energy, so counts and shares are approximate.", "A shell's centre is the mean energy of the middle 80% of its filled states, over all its element's atoms, and its marks are the means around their 10% and 90% points. Its count includes its share of the bonds, so a formally empty shell has one too.", "Energies are from the valence-band top, and states are counted down to −12 eV, or −17 for K 3p and Br 4p. A shell may have gaps between its marks, so its centre is a mean and needn't be a level. Weight in a distant band can pull a mark far out, and the centre too.", "The shares of the highest filled and the lowest empty state are means over any states that are degenerate with them. Those within 0.3 eV can differ, since a flatter band nearby can outweigh that state.", "The rest of the states lies in shells that aren't named, such as most elements' outer s, or in no orbital, as between the atoms. Most metals' empty p shells aren't projected on, so their neighbours' counts and shares take in part of that weight.", "These states are calculated without spin–orbit coupling, which would split Br 4p and Os 5d.", "The remaining notes are on the crystal's structure and ground state.", "Without a U, the gap in r²SCAN+rVV10 of a compound with moments on an open d shell can be several times too narrow.", "The magnetic orders were compared without spin–orbit coupling, which is strong on Os, and can change which is lowest.", "r²SCAN+rVV10 can choose the wrong magnetic order, or give one to a crystal that really has none."], "caution": "The crystal's structure or ground state is in some doubt; see the notes after the results.", "values": {"filled_shells": {"K 3p": {"electrons_per_atom": 6.0, "centre_eV": -13.37, "lower_mark_eV": -13.4, "upper_mark_eV": -13.3}, "Os 5d": {"electrons_per_atom": 6.3, "centre_eV": -3.33, "lower_mark_eV": -5.0, "upper_mark_eV": -0.4}, "Br 4p": {"electrons_per_atom": 5.4, "centre_eV": -2.86, "lower_mark_eV": -4.9, "upper_mark_eV": -1.4}}, "shares_within_0.3_eV_of_the_valence_band_top_percent": {"Os 5d": 65, "Br 4p": 33, "the rest": 2}, "shares_within_0.3_eV_of_the_conduction_band_bottom_percent": {"Os 5d": 70, "Br 4p": 28, "the rest": 2}, "shares_of_the_highest_filled_state_percent": {"Os 5d": 63, "Br 4p": 36, "the rest": 1}, "shares_of_the_lowest_empty_state_percent": {"Os 5d": 72, "Br 4p": 23, "the rest": 5}}, "structure": {"cell": {"a": 12.057, "b": 7.379, "c": 7.605, "beta": 128.09}, "sites": [["K", "4i", 0.2485, 0, 0.7353], ["Os", "2a", 0, 0, 0], ["Br", "4i", 0.2559, 0, 0.303], ["Br", "8j", 0.03, 0.2386, 0.798]], "relaxed_in": "r²SCAN+rVV10", "starting_structure": "a calculated one from the Open Quantum Materials Database"}, "ground_state": {"method": "r²SCAN+rVV10", "program": "our DFT code", "energy_above_hull_meV_per_atom": 0, "magnetic_order": "antiferromagnetic"}, "notes_on_the_results": {"notes": ["The highest energy at which K 3p holds most of the states is −13.31 eV, and the next band begins 7.10 eV above that.", "The remaining notes are on the crystal's structure and ground state.", "By the formula's charges, its Os has four 5d electrons, and in an octahedron spin–orbit coupling usually leaves such an ion with no moment (J = 0). So the real crystal may well have no moments on Os, and no order of them. In our tests K₂OsBr₆ and Ba₂YIrO₆ kept their moments even with the coupling, though both are really non-magnetic (Warzanowski et al., doi:10.1103/PhysRevB.108.125120, 2023; and Hammerath et al., arXiv:1707.06027, 2017)."]}, "run_times": {"this_property": ["Our DFT code, r²SCAN+rVV10 single point with density of states (18 atoms, 48 k-points, 384-point k-mesh for the density of states, spin-polarised): 2.4 min on 16 vCPUs (Intel Xeon)."]}}